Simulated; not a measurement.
{"formula": "Na6O(PO4)Br", "space_group": "F-43m", "property": "orbital make-up of the electronic states", "method": {"name": "r²SCAN, with Löwdin's projections of the states", "program": "our DFT code", "known_error": "In our tests on 61 crystals, our DFT code and VASP agreed within 0.05 eV on a centre and 1 point on a share nine times in ten, but another choice of orbitals often changes a share by 10 to 60% of itself, and typically moves a centre by 0.1 eV, or by 0.3 for an early metal's d and 0.7 for a metal's p."}, "notes": ["Our DFT code projects the states on free atoms' orbitals, made orthogonal by Löwdin's method, and our own script averages over energy, so counts and shares are approximate.", "A shell's centre is the mean energy of the middle 80% of its filled states, over all its element's atoms, and its marks are the means around their 10% and 90% points. Its count includes its share of the bonds, so a formally empty shell has one too.", "What a shell has below the lowest energy that is counted, as in the 2s bands of N, O and F, is left out, so its count can be short.", "Energies are from the valence-band top, and states are counted down to −12 eV. A shell may have gaps between its marks, so its centre is a mean and needn't be a level. Weight in a distant band can pull a mark far out, and the centre too.", "The shares of the highest filled and the lowest empty state are means over any states that are degenerate with them. Those within 0.3 eV can differ, since a flatter band nearby can outweigh that state.", "These states are calculated without spin–orbit coupling, which would split Br 4p.", "The remaining notes are on the crystal's structure and ground state.", "The gap in r²SCAN is typically 20 to 30% too narrow, by our tests."], "caution": "Some of these results are doubtful; see the notes after them.", "values": {"filled_shells": {"P 3p": {"electrons_per_atom": 1.1, "centre_eV": -5.69, "lower_mark_eV": -5.8, "upper_mark_eV": -4.4}, "O 2p": {"electrons_per_atom": 5.2, "centre_eV": -2.64, "lower_mark_eV": -6.0, "upper_mark_eV": 0.0}, "Br 4p": {"electrons_per_atom": 5.7, "centre_eV": -2.56, "lower_mark_eV": -3.4, "upper_mark_eV": -2.4}}, "shares_within_0.3_eV_of_the_valence_band_top_percent": {"O 2p": 91, "Br 4p": 1, "the rest": 8}, "shares_within_0.3_eV_of_the_conduction_band_bottom_percent": {"O 2p": 2, "Br 4p": 1, "the rest": 97}, "shares_of_the_highest_filled_state_percent": {"O 2p": 92, "Br 4p": 2, "the rest": 6}, "shares_of_the_lowest_empty_state_percent": {"the rest": 100}}, "structure": {"cell": {"a": 9.378}, "sites": [["Na", "24f", 0.2359, 0, 0], ["P", "4c", 0.25, 0.25, 0.25], ["O", "4a", 0, 0, 0], ["O", "16e", 0.3456, 0.3456, 0.3456], ["Br", "4d", 0.75, 0.75, 0.75]], "relaxed_in": "r²SCAN", "starting_structure": "a calculated one, made by putting other elements into a structure from the Materials Project or the Crystallography Open Database and relaxing it with the learned potential PET-OMat"}, "ground_state": {"method": "r²SCAN", "program": "our DFT code", "energy_above_hull_meV_per_atom": 18, "magnetic_order": "none"}, "notes_on_the_results": {"notes": ["The rest of the states lies in shells that aren't named, such as most elements' outer s, or in no orbital, as between the atoms. At the conduction-band bottom it is so large that the named shells are a poor description. Most metals' empty p shells aren't projected on, so their neighbours' counts and shares take in part of that weight."]}, "run_times": {"this_property": ["Our DFT code, r²SCAN single point with density of states (13 atoms, 5×5×5 k-mesh, 10×10×10 k-mesh for the density of states): 11 s on 16 vCPUs (Intel Xeon)."]}}